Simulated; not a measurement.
{"property": "XPS core-level shifts at a defect", "host": "4H-SiC", "formula": "SiC", "space_group": "P6_3mc", "defect": "a vacancy of C next to an interstitial H", "symbol": "v_C–H_i(+3)", "charge": 3, "series": ["Core-level shifts of the host's atoms around an interstitial guest next to a vacancy of C in 4H-SiC"], "method": "Every value is calculated by DFT, and not measured, in the plane-wave PAW program VASP 6.6.1. The cell has 160 sites, on a lattice from r²SCAN in our DFT code, with one mean-value k-point, a cutoff of 410 eV and the PAW files C, H and Si_GW. The start is the lowest state of this charge in an earlier search of many sites, shapes and spins, in r²SCAN and HSE06. Its relaxation is in the meta-GGA r²SCAN, as a closed shell. That state's bonds, charges and core levels are used to choose at most three atoms, within 5.5 Å of the defect. On that structure, r²SCAN, the screened hybrid HSE06 and the GGA PBEsol give each one's binding energy as the difference of two total energies (ΔSCF), without and with a whole core hole. Its electron leaves the cell, the valence electrons relax, and the atoms and the other core electrons are held. The hole has no spin, and there is no spin–orbit coupling. Such an energy holds a constant of the PAW file, so only its shift is given, from a reference in the same supercell. Our own code aligns each cell with the perfect one by its far atoms' core levels, and takes out the potential of a charged defect's images, as Kumagai and Oba's point charges (Phys. Rev. B 89, 195205) in the crystal's calculated static permittivity. Bader charges are from critic2, with the smooth valence density summed in the whole density's basins, so they can differ from all-electron ones. The warm-ups start from neutral atoms' density, which in a charged cell draws a harmless warning from VASP's mixer (BRMIX).", "definitions": "A positive shift is to a higher binding energy. It's that between two peaks of one sample, with one Fermi level, in the limit of few defects. A defect that moves the Fermi level also moves all the peaks together, which isn't counted. A charged defect's own potential is counted, with no screening by free carriers or by a nearby defect of the other sign. The initial-state part is from the Kohn–Sham core level in the ground state, and the screening part is the rest, which is negative where the electrons screen the hole better than at the reference. The final state is the one that an SCF with a closed shell reached, and there are no satellites, widths or intensities. Few atoms lie beside a dilute defect, so a shift doesn't show that its peak could be seen. A small v is a vacancy.", "lab_check": "This method missed its lab check, whose mark was a mean miss of 25%. On 36 shifts of a host's atom with one or two known bonds changed, r²SCAN's mean miss was 0.63 eV, or 56% of the measured shifts' mean size (59% in HSE06 and 52% in PBEsol). Of the 34 that were measured at 0.3 eV or more, it gave 33 the right sign and 1 almost no shift, but it gave the smaller shift of Si–H in silicon the wrong sign. All are lines of O, C, Si, Ge or As, so no metal's line was checked, and none was measured at a lone defect in a bulk crystal. They are of the same bond at a surface, at an interface or in a film, where its strain, screening and charge differ. Our shift was too large in 13 of the 14 where our defect was charged (mostly O–H), and too small in 15 of the 22 where it was neutral. On 6 shifts between two forms of a guest, mostly in heavily doped or implanted samples, r²SCAN's mean miss was 2.55 eV (89%), with every sign right. Most of that miss is from two shifts in SiO₂ between forms of opposite charge, which it made about 2.5 times too large.", "known_error": "In our tests in r²SCAN, a cell about twice as large moved 35 shifts at 16 charged defects by a mean 0.02 eV (1.5% of their mean size) and at most 0.08, and 12 shifts at 6 neutral ones by a mean 0.04 eV (6%) and at most 0.15, at a deep defect in silicon. A cutoff of 600 eV with harder PAW files for the light elements moved 20 shifts by a mean 0.01 eV (0.7%). Like atoms' core levels in the perfect cells differ by up to 0.04 eV, and mostly by under 0.01, so a shift of under 0.1 eV means little. Searching 61 defects again, with three times the random moves, found a lower state at 7 of their 183 stable charges (4%).", "notes": ["Any electrons in the empty site are counted in its neighbours' Bader charges, and can be shared out unevenly among like atoms, so only their sum is reliable.", "H has no core level.", "In our tests on a few gas molecules, the frozen core of this PAW file for Si made Si 2p shifts about 10% larger than all-electron ΔSCF's in PySCF with bonds to F or Cl, and about 20% with bonds to O."], "lines": [{"line": "Si 2p", "atom": "Si3", "which": "the Si whose bonds the defect changes most, or one of several such, which is on or near a site of its own, 2.2 Å from the nearest part of the defect", "neighbours_in_r²SCAN": "3 C at 1.82 Å", "Bader_charge_in_r²SCAN_e": 2.53, "against": "the line of Si on the same kind of site in the perfect crystal", "shift_eV": {"r²SCAN": 1.67, "HSE06": 1.86, "PBEsol": 1.59}, "shift_from_the_mean_line_of_all_its_sites_eV": {"r²SCAN": 1.69, "HSE06": 1.88, "PBEsol": 1.61}, "agreement_between_methods": "The three methods agree on the sign. They span 0.27 eV, or 16% of their mean size.", "parts_in_r²SCAN_eV": {"initial_state": 1.93, "screening": -0.26}, "alignment_and_images_included_in_r²SCAN_eV": 0.92, "reference_sites_in_r²SCAN": [{"share": 0.5, "neighbours": "4 C at 1.88 to 1.89 Å", "Bader_charge_e": 2.74, "shift_from_the_mean_eV": -0.02}, {"is_this_atom's": true, "share": 0.5, "neighbours": "4 C at 1.89 to 1.90 Å", "Bader_charge_e": 2.73, "shift_from_the_mean_eV": 0.02}]}, {"line": "C 1s", "atom": "C12", "which": "of the C at and around the defect, the one with the largest initial-state shift, which is on or near a site of its own, 3.1 Å from the nearest part of the defect", "neighbours_in_r²SCAN": "4 Si at 1.82 to 1.94 Å", "Bader_charge_in_r²SCAN_e": -2.69, "against": "the line of C on the same kind of site in the perfect crystal", "shift_eV": {"r²SCAN": 1.45, "HSE06": 1.48, "PBEsol": 1.4}, "shift_from_the_mean_line_of_all_its_sites_eV": {"r²SCAN": 1.48, "HSE06": 1.51, "PBEsol": 1.43}, "agreement_between_methods": "The three methods agree on the sign. They span 0.08 eV, or 6% of their mean size.", "parts_in_r²SCAN_eV": {"initial_state": 1.55, "screening": -0.1}, "alignment_and_images_included_in_r²SCAN_eV": 0.89, "reference_sites_in_r²SCAN": [{"share": 0.5, "neighbours": "4 Si at 1.88 to 1.90 Å", "Bader_charge_e": -2.73, "shift_from_the_mean_eV": -0.03}, {"is_this_atom's": true, "share": 0.5, "neighbours": "4 Si at 1.89 Å", "Bader_charge_e": -2.73, "shift_from_the_mean_eV": 0.03}]}], "structure_in_r²SCAN": {"shape": "One H lies between the sites, with 1 Si at 1.75 Å. A 4-fold site of C is empty, 0.31 Å from the H. The empty site of C is of kind 2 of 2, which has 4 Si at 1.89 Å in the perfect crystal.", "largest_force_eV_per_Å": 0.02, "triplet_above_the_closed_shell_at_this_structure_and_k_point_eV": 2.03, "nearest_and_most_shifted_atoms": {"columns": "atom, x, y and z (Å from the defect's middle), Bader charge (e), and initial-state shift (eV; C 1s and Si 2p) from its own site in the perfect crystal, or for one of the defect's own atoms from its reference", "rows": ["H1 -0.006 -0.114 0.105 -0.62 –", "Si2 0.004 -1.799 0.583 +2.60 +1.70", "Si3 -1.757 1.122 0.621 +2.53 +1.93", "Si4 1.776 1.127 0.624 +2.53 +1.93", "Si5 0.006 0.113 -2.447 +2.61 +1.99", "C6 0.006 -1.661 2.424 -2.70 +1.29", "C7 -1.535 -2.534 -0.113 -2.70 +1.32", "C8 1.547 -2.534 -0.116 -2.69 +1.37", "Si9 0.006 0.110 3.053 +2.75 +1.29", "C10 -1.537 1.004 2.426 -2.70 +1.46", "C11 1.551 1.004 2.427 -2.70 +1.47", "C12 -1.514 2.773 -0.117 -2.69 +1.55", "C13 1.528 2.772 -0.118 -2.70 +1.51", "C14 3.079 0.102 -0.117 -2.70 +1.47", "C15 -3.069 0.102 -0.117 -2.70 +1.46", "C16 0.005 1.911 -2.624 -2.73 +1.45"]}, "primitive_cell_Å": ["3.0779 0.0000 0.0000", "-1.5390 2.6655 0.0000", "0.0000 0.0000 10.0772"], "supercell_matrix": [[0, 4, 0], [2, -1, -1], [-5, -2, 0]], "nearest_image_Å": 12.3}, "run_times": ["r²SCAN relaxation in VASP, with core levels and a triplet's single point (160 atoms): 403 s on 16 vCPUs (AMD EPYC).", "r²SCAN relaxation of the perfect cell in VASP, with core levels and Bader charges (160 atoms): 369 s on 16 vCPUs (AMD EPYC).", "r²SCAN single point in VASP, and its Bader charges in critic2, 2 runs (160 atoms): 151 to 228 s each on 16 vCPUs (AMD EPYC).", "r²SCAN single points without a core hole and with each, in VASP, from a semilocal warm-up, 3 runs (160 atoms): 379 to 752 s each on 16 vCPUs (AMD EPYC).", "HSE06 single point without a core hole, in VASP, from a semilocal warm-up, 2 runs (160 atoms): 339 to 651 s each on 16 vCPUs (AMD EPYC).", "HSE06 single point with a core hole, in VASP, from a semilocal warm-up, 6 runs (160 atoms): 397 to 755 s each on 16 vCPUs (AMD EPYC).", "PBEsol single points without a core hole and with each, in VASP, from a semilocal warm-up, 3 runs (160 atoms): 191 to 330 s each on 16 vCPUs (AMD EPYC).", "PBEsol single point without a core hole, in VASP, from a semilocal warm-up (160 atoms): 72 s on 16 vCPUs (AMD EPYC)."]}